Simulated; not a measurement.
{"formula": "RbNbNiS3", "space_group": "P2_1/m", "property": "electric field gradients and quadrupole couplings", "method": {"name": "r²SCAN", "program": "our DFT code", "known_error": "In our tests on 74 crystals, 83 quadrupole couplings of various elements lay typically 10% from the measured ones, and within 25% four times in five, though small ones can be far off."}, "notes": ["The gradients are for atoms at rest. Vzz is the tensor's principal value of largest size. A coupling is the size of eQVzz/h, for the isotope's tabulated quadrupole moment Q (Stone, IAEA, INDC(NDS)-0833, 2021). A site's number counts its element's sites in the structure's order.", "The gradient at Ni is less sure than the known error says. In our repeats of gradients over 0.3 × 10²¹ V/m² that passed our other checks, our DFT code's and VASP's sizes differed by over a quarter at 17 of 48 sites of Ni and 12 of 44 of Ir, against 4% of all others."], "caution": "Some of these results are doubtful; see the notes after them.", "values": {"sites": {"Rb": {"Vzz_1e21_V_per_m2": -5.63, "asymmetry": 0.54, "isotope": "87Rb", "quadrupole_coupling_size_MHz": 18.2, "highest_NQR_line_MHz": 9.51}, "Ni": {"Vzz_1e21_V_per_m2": 2.22, "asymmetry": 0.53, "isotope": "61Ni", "quadrupole_coupling_size_MHz": 8.69, "highest_NQR_line_MHz": 4.54}, "Nb": {"Vzz_1e21_V_per_m2": -5.93, "asymmetry": 0.51, "Vzz_axis": "at 22° to its shortest bond (to S)", "isotope": "93Nb", "quadrupole_coupling_size_MHz": 45.9, "highest_NQR_line_MHz": 7.49}, "S1": {"Vzz_1e21_V_per_m2": 3.7, "asymmetry": 0.75, "isotope": "33S", "quadrupole_coupling_size_MHz": 6.21, "highest_NQR_line_MHz": 3.39}, "S2": {"Vzz_1e21_V_per_m2": -7.15, "asymmetry": 0.27, "isotope": "33S", "quadrupole_coupling_size_MHz": 12.0, "highest_NQR_line_MHz": 6.07}, "S3": {"Vzz_1e21_V_per_m2": -2.99, "asymmetry": 0.26, "isotope": "33S", "quadrupole_coupling_size_MHz": 5.02, "highest_NQR_line_MHz": 2.54}}}, "structure": {"cell": {"a": 8.667, "b": 3.562, "c": 9.335, "beta": 116}, "sites": [["Rb", "2e", 0.2619, 0.25, 0.2432], ["Ni", "2e", 0.4096, 0.25, 0.8896], ["Nb", "2e", 0.7987, 0.25, 0.3265], ["S", "2e", 0.3818, 0.25, 0.641], ["S", "2e", 0.7056, 0.25, 0.0456], ["S", "2e", 0.9757, 0.25, 0.6383]], "relaxed_in": "r²SCAN", "starting_structure": "a calculated one from the Open Quantum Materials Database"}, "ground_state": {"method": "r²SCAN", "program": "our DFT code", "energy_above_hull_meV_per_atom": 1, "magnetic_order": "none"}, "notes_on_the_results": {"notes": ["By Löwdin's projections, Nb's d orbitals hold 3.97 electrons, and dxy + dx²−y² − (dxz + dyz)/2 − dz² is −0.21, with z along the axis of Vzz. These counts move charge from anions to cations, so they compare only between sites with like neighbours, and to about 0.03 electron. A positive imbalance makes Vzz more positive, but uneven p orbitals, which aren't counted, often outweigh it.", "At Rb, Ni, S1, S2 and S3, a coarser mesh of k-points may change the gradient by up to a quarter, or by 0.04 × 10²¹ V/m² where it is small.", "The remaining notes are on the crystal's structure and ground state.", "The ground state's bands, in r²SCAN, touch or overlap only slightly, and that functional can close a real gap."]}, "run_times": {"this_property": ["Our DFT code, r²SCAN single point with electric field gradients, 2 runs (12 atoms): 8 s (336 k-points) and 24 s (720 k-points) on 16 vCPUs.", "Our DFT code, r²SCAN single point (12 atoms, 336 k-points): 47 s on 16 vCPUs (Intel Xeon).", "Together these used 21 vCPU-minutes."]}}